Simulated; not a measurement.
{"property": "core-level binding energies and their shifts (XPS)", "surface": "hydroxylated bixbyite Y₂O₃(111), with 3.1 bridging OH per nm²", "species": "What this step leaves on the surface.", "step": "First ligand exchange, on hydroxylated bixbyite Y₂O₃(111), with 3.1 bridging OH per nm²: AlMe₃ monomer binds at O–H and loses Me as CH₄", "equation": "O–H* + AlMe₃ → O–AlMe₂* + CH₄", "notation": "A star marks what is bound to the surface. Me is methyl. AlMe₃ arrives as a monomer. Such compounds can form dimers or chains, and the energies leave out what it takes to part those.", "molecules": ["AlMe₃, trimethylaluminium (TMA)", "CH₄, methane"], "structure_from": "r²SCAN+rVV10 in our DFT code relaxed it, after a search with a learned potential. In that functional the step's energy is -2.76 eV, where a negative one is downhill. That doesn't show that the step occurs, and the product may have lower forms.", "series": ["Core levels after a step on several surfaces: AlMe₃ monomer binds at X–H and loses Me as CH₄, changing the surface", "Core levels after a step on hydroxylated bixbyite Y₂O₃(111), with 3.1 bridging OH per nm²: MMe₃ binds at O–H and loses Me as CH₄, changing the central atom M"], "slab": "The slab was cut from the bulk crystal, with 3 trilayers, of which the lowest is held. Water was split on it, at places that were sought with the learned potential PET-MAD and ranked in r²SCAN+rVV10. Its back has the same ending, which is held too. Here its cell has 78 O, 48 Y, 17 H, Al and 2 C in all, on 1.94 nm², which makes 0.52 of the added species per nm².", "definition": "A binding energy is the energy that takes one electron out of that atom's core shell, with the other electrons relaxed and the nuclei held, as in the main line of an X-ray photoelectron spectrum (XPS). It counts from the clean face's vacuum level, with the substrate's own lines held where they are on the clean face, as spectra are aligned in practice. A measured spectrum counts from the sample's Fermi level, and so lies several eV lower, so it's the distances between the lines here, the substrate's included, that compare with one. A shift is this line less the other, so that a positive one is a higher binding energy. Its initial-state part is the change in the depth of the shell's Kohn–Sham level without a hole, and its final-state part is the rest, which is negative where the hole is better screened. Satellites, multiplets and vibrations are left out.", "method": "Plane-wave PAW DFT in VASP 6.6.1, in r²SCAN, HSE06 and PBEsol, all on that one structure, with a cutoff of 450 eV, real-space projectors, Gaussian smearing of 0.05 eV, the Γ point, and the Coulomb kernel cut off across the vacuum. The PAW files are O, Y_sv, H, Al_GW and C. Each energy is the difference of two self-consistent total energies, with and without the hole (ΔSCF). The hole is spherical and has no spin, and the rest of the core is frozen. The runs have no spin. The electron leaves the slab. Our own classical correction turns the thin slab, with a hole in every cell, into a thick solid with one hole. It treats the hole as a charge in a layered dielectric (after Komsa and Pasquarello, Phys. Rev. Lett. 110, 095505, 2013), whose permittivity is the slab's own answer to a field in r²SCAN. With a hole the bands' fillings are held, with few or no empty bands, so VASP's warnings of too few bands and of their order are expected. The energy is minimised until a step gains under 3 meV, or for at most 16 steps (twice, if those still gain over 30), in PBEsol from the ground state's orbitals, and then in each other functional from the last one's. That aims at the state which grows out of the ground state, though where the hole pulls an empty level down, electrons can drift into it. Charges are Bader's, from critic2, and count the hole's own. They're only a rough guide to a shift, since a hole makes its atom's basin swell, and the border between two atoms of one element moves easily. So a species' gain of Bader electrons overstates what the hole draws from the slab, most of all where its atom is bonded to the surface. A bond here is a distance within about 0.4 Å of the sum of two covalent radii. For H that is 0.3 Å, so a line's fragment may be named without an H that bridges to the surface.", "scale": "The calculation gives only differences, so each functional is made to match one measured line of each element, which no shift depends on: Al 2p3/2 at 72.7 eV from the Fermi level in aluminium (as given by Preobrajenski et al., 2021), with HSE06 made to match r²SCAN on AlCl3 gas instead; C 1s at 290.84 eV in CH4 gas (as given by Wang and Chong, 2025); O 1s at 539.9 eV in H2O gas (as given by Ozaki et al., 2016); Y 3d5/2 at 155.8 eV from the Fermi level in yttrium (as given by the X-Ray Data Booklet), with HSE06 made to match r²SCAN on YCp3 gas instead. ", "known_errors": "Our lab check was on OH, water and small molecules on oxides, half of them on TiO₂. r²SCAN missed 14 measured shifts between two lines of one element in one sample by 0.30 eV on average, or 11% of their mean size (HSE06 by 0.31 eV and PBEsol by 0.29 eV), and by 1.1 at most, and had the right sign in 14 of the 14 of 0.2 eV or more. It missed 4 distances between lines of unlike elements by 0.34 eV on average, or 0.16% (HSE06 by 0.26 eV and PBEsol by 0.53 eV), and by 0.5 at most. That met our own marks. It had no case like this one, with such a species on this sort of substrate, so these values' errors may be larger. A transition metal's own line in a compound is less sure: r²SCAN missed 6 measured shifts of Ti, Cr, Fe and Co between gases by 0.45 eV on average, or 18% (HSE06 by 0.30 eV). The scale of Al and Y is set in a metallic crystal, and carries over to other materials less well. On such scales r²SCAN's binding energies of gases were off from measurements by -0.1 to +0.1 eV for Sn, -1.2 to -0.3 eV for Ti, -1.1 to -0.3 eV for Cr, +0.3 to +0.4 eV for Fe and +0.2 to +0.9 eV for Co (at most 0.3%), and no other element was tested. A distance between such a line and another element's has that error too, and shifts between like compounds should be surer. On the molecules by which we chose the PAW files, r²SCAN's shifts differed on average from those of all-electron PySCF, whose whole core relaxes, by 0.15 eV for Al (6%; 6 molecules; 0.09 eV in the final-state part alone), 0.05 eV for C (1%; 10 molecules; 0.03 eV in the final-state part alone), 0.03 eV for O (2%; 8 molecules; 0.05 eV in the final-state part alone) and 0.01 eV for Y (1%; 3 molecules; 0.03 eV in the final-state part alone). In tests on a few insulators and semiconductors, a line moved by 0.03 eV on average and 0.16 at most with the holes twice as far apart, at the same coverage (21 holes, in PBEsol); by 0.03 eV on average and 0.10 at most with a thicker slab (9 holes, in PBEsol); by 0.01 eV on average and 0.08 at most with a finer k-mesh (15 holes, in PBEsol); by 0.03 eV on average and 0.13 at most with a cutoff of 600 eV and exact projectors (9 holes, in r²SCAN). Between our thin slabs of one compound, the distance of the substrate's own lines from each other varies by up to about 0.4 eV (0.7 in SrTiO₃). No shift of a surface species from a free molecule was checked against measurements, and such a one also has the error of the face's vacuum level. The lines are for this coverage, and include the field of the species in the other cells. In three PBEsol tests outside metals, a quarter of the coverage moved a line by 0.14 to 0.37 eV, or 14 to 27% of the species' change to the vacuum level. A line also depends on its structure: bonds 0.02 Å shorter moved one molecule's Hf 4f by 0.22 eV.", "substrate": {"about": "Its own lines are of a hole on one atom near the clean slab's middle, which is only 4 Å under its outermost atoms, moved by their initial-state shifts to the mean of that element's atoms there.", "binding_energy_eV": {"Y 3d5/2": {"r²SCAN": 159.92, "HSE06": 160.01, "PBEsol": 159.85}, "O 1s": {"r²SCAN": 532.89, "HSE06": 532.81, "PBEsol": 533.15}}, "standard_deviation_of_those_atoms'_levels_in_r²SCAN_eV": {"Y": 0.16, "O": 0.09}, "electronic_permittivity_in_the_slab's_middle_in_r²SCAN": 3.9, "change_of_the_vacuum_level_from_the_clean_face's_in_r²SCAN_eV": 0.63}, "lines": [{"line": "Al 2p3/2", "atom": "Al1", "which_is": "Al in C2H6Al, bonded to 2 C, and to 2 O of the surface", "atoms_like_it_with_itself": 1, "bond_lengths_ang": {"C": [1.97, 1.99], "surface O": [1.79, 1.85]}, "height_over_the_clean_face's_outermost_heavy_atom_ang": 1.4, "binding_energy_eV": {"r²SCAN": 76.59, "HSE06": 76.52, "PBEsol": 76.52}, "shifts": [{"from": "free AlMe3's Al bonded to 3 C", "eV": {"r²SCAN": -2.75, "HSE06": -2.79, "PBEsol": -2.8}, "initial-state_part_in_r²SCAN_eV": -1.63, "final-state_part_in_r²SCAN_eV": -1.12}], "in_r²SCAN": {"bader_charge_without_and_with_the_hole_e": [2.37, 2.59], "species'_gain_of_bader_electrons_with_the_hole": 0.27, "correction_for_the_hole's_images_already_included_eV": 1.97}}, {"line": "C 1s", "atom": "C2", "which_is": "C in C2H6Al, bonded to 3 H and Al", "atoms_like_it_with_itself": 1, "bond_lengths_ang": {"H": [1.1, 1.1, 1.1], "Al": [1.97]}, "height_over_the_clean_face's_outermost_heavy_atom_ang": 2.2, "binding_energy_eV": {"r²SCAN": 286.97, "HSE06": 286.99, "PBEsol": 287.07}, "shifts": [{"from": "free AlMe3's C bonded to 3 H and Al", "eV": {"r²SCAN": -2.48, "HSE06": -2.49, "PBEsol": -2.47}, "initial-state_part_in_r²SCAN_eV": -1.52, "final-state_part_in_r²SCAN_eV": -0.96}], "in_r²SCAN": {"bader_charge_without_and_with_the_hole_e": [-0.7, -1.36], "species'_gain_of_bader_electrons_with_the_hole": 0.1, "correction_for_the_hole's_images_already_included_eV": 2.05}}, {"line": "C 1s", "atom": "C3", "which_is": "C in C2H6Al, bonded to 3 H and Al", "atoms_like_it_with_itself": 1, "bond_lengths_ang": {"H": [1.1, 1.1, 1.1], "Al": [1.99]}, "height_over_the_clean_face's_outermost_heavy_atom_ang": 2.5, "binding_energy_eV": {"r²SCAN": 287.49, "HSE06": 287.51, "PBEsol": 287.58}, "shifts": [{"from": "free AlMe3's C bonded to 3 H and Al", "eV": {"r²SCAN": -1.97, "HSE06": -1.97, "PBEsol": -1.97}, "initial-state_part_in_r²SCAN_eV": -1.03, "final-state_part_in_r²SCAN_eV": -0.94}], "in_r²SCAN": {"bader_charge_without_and_with_the_hole_e": [-0.67, -1.34], "species'_gain_of_bader_electrons_with_the_hole": 0.1, "correction_for_the_hole's_images_already_included_eV": 2.08}}, {"line": "O 1s", "atom": "O4", "which_is": "surface O bonded to H and Y, and to Al of the species", "atoms_like_it_with_itself": 1, "bond_lengths_ang": {"H": [0.96], "Y": [2.33], "species Al": [1.85]}, "height_over_the_clean_face's_outermost_heavy_atom_ang": 1.0, "binding_energy_eV": {"r²SCAN": 536.04, "HSE06": 535.98, "PBEsol": 536.03}, "shifts": [{"from": "the substrate's own line", "eV": {"r²SCAN": 3.15, "HSE06": 3.18, "PBEsol": 2.88}, "initial-state_part_in_r²SCAN_eV": 1.43, "final-state_part_in_r²SCAN_eV": 1.72}], "in_r²SCAN": {"bader_charge_without_and_with_the_hole_e": [-1.47, -0.86], "correction_for_the_hole's_images_already_included_eV": 1.91}}, {"line": "Y 3d5/2", "atom": "Y5", "which_is": "surface Y bonded to 5 O", "atoms_like_it_with_itself": 2, "bond_lengths_ang": {"O": [2.21, 2.21, 2.22, 2.24, 2.24]}, "height_over_the_clean_face's_outermost_heavy_atom_ang": -1.6, "binding_energy_eV": {"r²SCAN": 160.15, "HSE06": 160.26, "PBEsol": 160.06}, "shifts": [{"from": "the substrate's own line", "eV": {"r²SCAN": 0.23, "HSE06": 0.25, "PBEsol": 0.2}, "initial-state_part_in_r²SCAN_eV": 0.24, "final-state_part_in_r²SCAN_eV": -0.01}], "in_r²SCAN": {"bader_charge_without_and_with_the_hole_e": [2.17, 2.46], "range_of_the_like_atoms'_initial-state_shifts_from_this_one_eV": [0.0, 0.1], "correction_for_the_hole's_images_already_included_eV": 1.64}}, {"line": "O 1s", "atom": "O6", "which_is": "surface O bonded to 3 Y, and to Al of the species", "atoms_like_it_with_itself": 1, "bond_lengths_ang": {"Y": [2.27, 2.33, 2.42], "species Al": [1.79]}, "height_over_the_clean_face's_outermost_heavy_atom_ang": -0.3, "binding_energy_eV": {"r²SCAN": 533.66, "HSE06": 533.6, "PBEsol": 533.82}, "shifts": [{"from": "the substrate's own line", "eV": {"r²SCAN": 0.77, "HSE06": 0.79, "PBEsol": 0.68}, "initial-state_part_in_r²SCAN_eV": 0.2, "final-state_part_in_r²SCAN_eV": 0.57}], "in_r²SCAN": {"bader_charge_without_and_with_the_hole_e": [-1.56, -0.91], "correction_for_the_hole's_images_already_included_eV": 1.79}}], "agreement_of_the_functionals": {"shifts_whose_sign_they_agree_on": 6, "shifts_whose_sign_they_disagree_on": 0, "their_mean_span": "0.09 eV, or 5% of the shifts' mean size"}, "clean_face's_top_atoms'_binding_energies_in_r²SCAN_eV": ["O bonded to H and 3 Y, 0.0 Å deep: 535.30", "O bonded to H and 3 Y, 0.1 Å deep: 535.96", "Y bonded to 6 O, 1.6 Å deep: 160.32", "O bonded to 3 Y, 0.6 Å deep: 532.53", "Y bonded to 5 O, 1.2 Å deep: 160.03", "O bonded to 4 Y, 1.8 Å deep: 532.79"], "structure": {"about": "In Å, with z along the outward normal. The atoms with lines are numbered, and the rest of the species and the slab's nearest atoms follow.", "cell_ang": [[14.966, 0.0, 0.0], [-7.483, 12.961, 0.0], [0.0, 0.0, 24.0]], "atoms": ["Al1 0.00 0.00 0.00", "C2 -1.55 0.93 0.78", "C3 0.83 -1.48 1.04", "O4 1.35 1.18 -0.46", "Y5 -0.51 3.81 -3.06", "O6 -0.29 -0.49 -1.69", "H -2.38 0.24 0.98", "H -1.95 1.72 0.14", "H -1.29 1.39 1.74", "H 1.86 -1.68 0.69", "H 0.91 -1.26 2.11", "H 0.27 -2.41 0.97", "H 2.06 1.29 0.18", "H 1.62 -3.21 -0.67", "O -0.44 4.04 -5.26", "O -2.10 5.34 -3.33", "O -2.30 2.73 -2.31", "O 0.10 1.72 -3.58", "O 1.46 4.88 -3.15", "Y -0.23 -2.46 -2.82", "Y -1.95 0.65 -2.86", "Y 1.72 0.46 -2.64", "O 1.44 -1.43 -3.84", "O 1.58 -3.47 -1.60", "H -1.85 -3.69 -0.64", "O -2.03 -1.64 -3.81", "O 3.64 -0.55 -2.15", "Y -0.21 1.83 -5.80", "O -3.84 -0.17 -2.07", "Y -2.35 5.22 -5.63", "Y 1.66 4.80 -5.61", "Y -3.98 4.10 -2.72", "O -1.97 -3.55 -1.58", "O 3.19 1.90 -3.44"]}, "run_times": ["the ground state of a slab in VASP, in PBEsol and then r²SCAN and then HSE06, with its answer to a field (146 atoms): 7,266 s on 16 vCPUs (AMD EPYC).", "a core hole of a slab in VASP, in PBEsol and then r²SCAN and then HSE06, 6 runs (146 atoms): 2,229 to 5,291 s each on 16 vCPUs (AMD EPYC, Intel Xeon)."]}